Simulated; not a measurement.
{"series": "Responses to fields and strains: GaN with n Sr on cation sites and n Ge on cation sites, in a cell of 48 formula units, stress-free", "what_changes": "the number n", "about": "These values are gathered from the members' own records, and the series may have further members that aren't given here. A pair of members is compared in the methods that have both. The methods disagree on it if two put it in opposite orders, each by more than any stated margin, and it's otherwise too close to tell if one is within that margin. Signs are counted likewise. A percentage is null where the mean size is within the margin. Agreement between methods doesn't show that they're right.", "quantities": [{"quantity": "the wurtzite phase's static permittivity along c", "methods_and_checks": ["DFT, for one domain at 0 K, from structures that the learned potential PET-MAD proposed. Each functional has its own relaxations. Against measurements, the static permittivity of stress-free cells in r²SCAN+rVV10 had errors of +0 to +1% (2 values) in GaN."], "members": [{"member": "n = 0 (Ga48N48)", "r²SCAN+rVV10": 10.54, "r²SCAN": 10.63, "PBEsol": 11.19, "LDA": 10.7, "HSE06": 10.28}, {"member": "n = 2 (Ga44Sr2Ge2N48)", "r²SCAN+rVV10": 11.0, "r²SCAN": 11.09, "PBEsol": 11.7, "LDA": 11.21, "HSE06": 10.68}, {"member": "n = 4 (Ga40Sr4Ge4N48)", "note": "Its own record lists a doubt. The wurtzite phase's atoms moved further after its cell was relaxed, which leaves a stress of 0.3 GPa in LDA.", "r²SCAN+rVV10": 11.87, "r²SCAN": 11.89, "PBEsol": 13.04, "LDA": 13.49, "HSE06": 11.35}, {"member": "n = 6 (Ga36Sr6Ge6N48)", "note": "Its own record lists a doubt. In PBEsol the wurtzite phase's gap is under 0.6 eV, where a functional's error in the gap can weigh heavily on the responses.", "r²SCAN+rVV10": 11.89, "r²SCAN": 11.96, "PBEsol": 12.77, "LDA": 12.27, "HSE06": 11.4}, {"member": "n = 8 (Ga32Sr8Ge8N48)", "note": "Its own record lists a doubt. The wurtzite phase's ions don't respond linearly to fields of ±1 MV/cm in r²SCAN+rVV10, so its linear values may hold only for much smaller ones. The wurtzite phase's ions don't respond linearly to strains of ±0.5% in r²SCAN+rVV10, so its linear values may hold only for much smaller ones.", "r²SCAN+rVV10": 16.17, "PBEsol": 15.75, "LDA": 13.83}, {"member": "n = 12 (Ga24Sr12Ge12N48)", "note": "Its own record lists a doubt. In r²SCAN+rVV10, r²SCAN and LDA the wurtzite phase's gap is under 0.6 eV, where a functional's error in the gap can weigh heavily on the responses.", "r²SCAN+rVV10": 13.87, "r²SCAN": 14.05, "LDA": 14.22, "HSE06": 13.4}], "agreement": {"margin": 0.05, "all methods": {"on_each_member's_sign": {"agree": 6, "disagree": 0}, "on_each_pair's_order": {"agree": 13, "disagree": 2}}, "LDA against r²SCAN+rVV10": {"on_each_member's_sign": {"agree": 6, "disagree": 0}, "on_each_pair's_order": {"agree": 13, "disagree": 1, "too_close_to_tell": 1}, "mean_difference": 0.0633, "mean_absolute_difference_as_percent_of_the_mean_size": 6.7, "mean_absolute_difference_in_changes_between_members_as_percent_of_their_mean_size": 56.0}, "r²SCAN against r²SCAN+rVV10": {"on_each_member's_sign": {"agree": 5, "disagree": 0}, "on_each_pair's_order": {"agree": 9, "disagree": 0, "too_close_to_tell": 1}, "mean_difference": 0.09, "mean_absolute_difference_as_percent_of_the_mean_size": 0.8, "mean_absolute_difference_in_changes_between_members_as_percent_of_their_mean_size": 4.5}, "PBEsol against r²SCAN+rVV10": {"on_each_member's_sign": {"agree": 5, "disagree": 0}, "on_each_pair's_order": {"agree": 9, "disagree": 0, "too_close_to_tell": 1}, "mean_difference": 0.596, "mean_absolute_difference_as_percent_of_the_mean_size": 6.2, "mean_absolute_difference_in_changes_between_members_as_percent_of_their_mean_size": 28.1}, "HSE06 against r²SCAN+rVV10": {"on_each_member's_sign": {"agree": 5, "disagree": 0}, "on_each_pair's_order": {"agree": 9, "disagree": 0, "too_close_to_tell": 1}, "mean_difference": -0.412, "mean_absolute_difference_as_percent_of_the_mean_size": 3.5, "mean_absolute_difference_in_changes_between_members_as_percent_of_their_mean_size": 9.1}}}, {"quantity": "the wurtzite phase's e33, in C/m²", "methods_and_checks": ["DFT, for one domain at 0 K, from structures that the learned potential PET-MAD proposed. Each functional has its own relaxations. This quantity wasn't checked against measurements in GaN."], "members": [{"member": "n = 0 (Ga48N48)", "r²SCAN+rVV10": 0.79, "r²SCAN": 0.73, "PBEsol": 0.75, "LDA": 0.81, "HSE06": 0.77}, {"member": "n = 2 (Ga44Sr2Ge2N48)", "r²SCAN+rVV10": 0.77, "r²SCAN": 0.71, "PBEsol": 0.73, "LDA": 0.8, "HSE06": 0.75}, {"member": "n = 4 (Ga40Sr4Ge4N48)", "note": "Its own record lists a doubt. The wurtzite phase's atoms moved further after its cell was relaxed, which leaves a stress of 0.3 GPa in LDA.", "r²SCAN+rVV10": 0.8, "r²SCAN": 0.71, "PBEsol": 0.89, "LDA": 1.09, "HSE06": 0.73}, {"member": "n = 6 (Ga36Sr6Ge6N48)", "note": "Its own record lists a doubt. In PBEsol the wurtzite phase's gap is under 0.6 eV, where a functional's error in the gap can weigh heavily on the responses.", "r²SCAN+rVV10": 0.72, "r²SCAN": 0.63, "PBEsol": 0.72, "LDA": 0.8, "HSE06": 0.65}, {"member": "n = 8 (Ga32Sr8Ge8N48)", "note": "Its own record lists a doubt. The wurtzite phase's ions don't respond linearly to fields of ±1 MV/cm in r²SCAN+rVV10, so its linear values may hold only for much smaller ones. The wurtzite phase's ions don't respond linearly to strains of ±0.5% in r²SCAN+rVV10, so its linear values may hold only for much smaller ones.", "r²SCAN+rVV10": -0.79, "PBEsol": -0.19, "LDA": 0.37}, {"member": "n = 12 (Ga24Sr12Ge12N48)", "note": "Its own record lists a doubt. In r²SCAN+rVV10, r²SCAN and LDA the wurtzite phase's gap is under 0.6 eV, where a functional's error in the gap can weigh heavily on the responses.", "r²SCAN+rVV10": 0.86, "r²SCAN": 0.77, "LDA": 0.91, "HSE06": 0.82}], "agreement": {"margin": 0.015, "all methods": {"on_each_member's_sign": {"agree": 5, "disagree": 1}, "on_each_pair's_order": {"agree": 9, "disagree": 3, "too_close_to_tell": 3}}, "LDA against r²SCAN+rVV10": {"on_each_member's_sign": {"agree": 5, "disagree": 1}, "on_each_pair's_order": {"agree": 10, "disagree": 1, "too_close_to_tell": 4}, "mean_difference": 0.272, "mean_absolute_difference_as_percent_of_the_mean_size": 34.5, "mean_absolute_difference_in_changes_between_members_as_percent_of_their_mean_size": 76.5}, "r²SCAN against r²SCAN+rVV10": {"on_each_member's_sign": {"agree": 5, "disagree": 0}, "on_each_pair's_order": {"agree": 8, "disagree": 0, "too_close_to_tell": 2}, "mean_difference": -0.078, "mean_absolute_difference_as_percent_of_the_mean_size": 9.9, "mean_absolute_difference_in_changes_between_members_as_percent_of_their_mean_size": 29.0}, "PBEsol against r²SCAN+rVV10": {"on_each_member's_sign": {"agree": 5, "disagree": 0}, "on_each_pair's_order": {"agree": 8, "disagree": 0, "too_close_to_tell": 2}, "mean_difference": 0.122, "mean_absolute_difference_as_percent_of_the_mean_size": 19.9, "mean_absolute_difference_in_changes_between_members_as_percent_of_their_mean_size": 43.4}, "HSE06 against r²SCAN+rVV10": {"on_each_member's_sign": {"agree": 5, "disagree": 0}, "on_each_pair's_order": {"agree": 8, "disagree": 1, "too_close_to_tell": 1}, "mean_difference": -0.044, "mean_absolute_difference_as_percent_of_the_mean_size": 5.6, "mean_absolute_difference_in_changes_between_members_as_percent_of_their_mean_size": 48.4}}}, {"quantity": "the wurtzite phase's d33 with its plane clamped, in pm/V", "methods_and_checks": ["DFT, for one domain at 0 K, from structures that the learned potential PET-MAD proposed. Each functional has its own relaxations. This quantity wasn't checked against measurements in GaN."], "members": [{"member": "n = 0 (Ga48N48)", "r²SCAN+rVV10": 1.96, "r²SCAN": 1.82, "PBEsol": 1.96, "LDA": 1.98, "HSE06": 1.92}, {"member": "n = 2 (Ga44Sr2Ge2N48)", "r²SCAN+rVV10": 2.1, "r²SCAN": 1.96, "PBEsol": 2.12, "LDA": 2.15, "HSE06": 2.06}, {"member": "n = 4 (Ga40Sr4Ge4N48)", "note": "Its own record lists a doubt. The wurtzite phase's atoms moved further after its cell was relaxed, which leaves a stress of 0.3 GPa in LDA.", "r²SCAN+rVV10": 2.46, "r²SCAN": 2.21, "PBEsol": 2.95, "LDA": 3.35, "HSE06": 2.23}, {"member": "n = 6 (Ga36Sr6Ge6N48)", "note": "Its own record lists a doubt. In PBEsol the wurtzite phase's gap is under 0.6 eV, where a functional's error in the gap can weigh heavily on the responses.", "r²SCAN+rVV10": 2.42, "r²SCAN": 2.16, "PBEsol": 2.57, "LDA": 2.65, "HSE06": 2.17}, {"member": "n = 8 (Ga32Sr8Ge8N48)", "note": "Its own record lists a doubt. The wurtzite phase's ions don't respond linearly to fields of ±1 MV/cm in r²SCAN+rVV10, so its linear values may hold only for much smaller ones. The wurtzite phase's ions don't respond linearly to strains of ±0.5% in r²SCAN+rVV10, so its linear values may hold only for much smaller ones.", "r²SCAN+rVV10": -3.69, "PBEsol": -0.82, "LDA": 1.39}, {"member": "n = 12 (Ga24Sr12Ge12N48)", "note": "Its own record lists a doubt. In r²SCAN+rVV10, r²SCAN and LDA the wurtzite phase's gap is under 0.6 eV, where a functional's error in the gap can weigh heavily on the responses.", "r²SCAN+rVV10": 3.8, "r²SCAN": 3.44, "LDA": 3.98, "HSE06": 3.54}], "agreement": {"margin": 0.05, "all methods": {"on_each_member's_sign": {"agree": 5, "disagree": 1}, "on_each_pair's_order": {"agree": 14, "disagree": 0, "too_close_to_tell": 1}}, "LDA against r²SCAN+rVV10": {"on_each_member's_sign": {"agree": 5, "disagree": 1}, "on_each_pair's_order": {"agree": 14, "disagree": 0, "too_close_to_tell": 1}, "mean_difference": 1.07, "mean_absolute_difference_as_percent_of_the_mean_size": 39.3, "mean_absolute_difference_in_changes_between_members_as_percent_of_their_mean_size": 71.0}, "r²SCAN against r²SCAN+rVV10": {"on_each_member's_sign": {"agree": 5, "disagree": 0}, "on_each_pair's_order": {"agree": 9, "disagree": 0, "too_close_to_tell": 1}, "mean_difference": -0.23, "mean_absolute_difference_as_percent_of_the_mean_size": 9.0, "mean_absolute_difference_in_changes_between_members_as_percent_of_their_mean_size": 13.9}, "PBEsol against r²SCAN+rVV10": {"on_each_member's_sign": {"agree": 5, "disagree": 0}, "on_each_pair's_order": {"agree": 9, "disagree": 0, "too_close_to_tell": 1}, "mean_difference": 0.706, "mean_absolute_difference_as_percent_of_the_mean_size": 27.9, "mean_absolute_difference_in_changes_between_members_as_percent_of_their_mean_size": 48.7}, "HSE06 against r²SCAN+rVV10": {"on_each_member's_sign": {"agree": 5, "disagree": 0}, "on_each_pair's_order": {"agree": 9, "disagree": 0, "too_close_to_tell": 1}, "mean_difference": -0.164, "mean_absolute_difference_as_percent_of_the_mean_size": 6.4, "mean_absolute_difference_in_changes_between_members_as_percent_of_their_mean_size": 16.1}}}, {"quantity": "the wurtzite phase's thickness coupling kt², in %", "methods_and_checks": ["DFT, for one domain at 0 K, from structures that the learned potential PET-MAD proposed. Each functional has its own relaxations. This quantity wasn't checked against measurements in GaN."], "members": [{"member": "n = 0 (Ga48N48)", "r²SCAN+rVV10": 1.6, "r²SCAN": 1.4, "PBEsol": 1.5, "LDA": 1.7, "HSE06": 1.6}, {"member": "n = 2 (Ga44Sr2Ge2N48)", "r²SCAN+rVV10": 1.6, "r²SCAN": 1.4, "PBEsol": 1.5, "LDA": 1.7, "HSE06": 1.6}, {"member": "n = 4 (Ga40Sr4Ge4N48)", "note": "Its own record lists a doubt. The wurtzite phase's atoms moved further after its cell was relaxed, which leaves a stress of 0.3 GPa in LDA.", "r²SCAN+rVV10": 1.8, "r²SCAN": 1.5, "PBEsol": 2.2, "LDA": 3.0, "HSE06": 1.6}, {"member": "n = 6 (Ga36Sr6Ge6N48)", "note": "Its own record lists a doubt. In PBEsol the wurtzite phase's gap is under 0.6 eV, where a functional's error in the gap can weigh heavily on the responses.", "r²SCAN+rVV10": 1.6, "r²SCAN": 1.3, "PBEsol": 1.6, "LDA": 1.9, "HSE06": 1.4}, {"member": "n = 8 (Ga32Sr8Ge8N48)", "note": "Its own record lists a doubt. The wurtzite phase's ions don't respond linearly to fields of ±1 MV/cm in r²SCAN+rVV10, so its linear values may hold only for much smaller ones. The wurtzite phase's ions don't respond linearly to strains of ±0.5% in r²SCAN+rVV10, so its linear values may hold only for much smaller ones.", "r²SCAN+rVV10": 2.0, "PBEsol": 0.1, "LDA": 0.4}, {"member": "n = 12 (Ga24Sr12Ge12N48)", "note": "Its own record lists a doubt. In r²SCAN+rVV10, r²SCAN and LDA the wurtzite phase's gap is under 0.6 eV, where a functional's error in the gap can weigh heavily on the responses.", "r²SCAN+rVV10": 2.6, "r²SCAN": 2.1, "LDA": 2.8, "HSE06": 2.4}], "agreement": {"margin": 0.15, "all methods": {"on_each_member's_sign": {"agree": 5, "disagree": 0, "too_close_to_tell": 1}, "on_each_pair's_order": {"agree": 5, "disagree": 7, "too_close_to_tell": 3}}, "LDA against r²SCAN+rVV10": {"on_each_member's_sign": {"agree": 6, "disagree": 0}, "on_each_pair's_order": {"agree": 7, "disagree": 5, "too_close_to_tell": 3}, "mean_difference": 0.05, "mean_absolute_difference_as_percent_of_the_mean_size": 31.2, "mean_absolute_difference_in_changes_between_members_as_percent_of_their_mean_size": 229.7}, "r²SCAN against r²SCAN+rVV10": {"on_each_member's_sign": {"agree": 5, "disagree": 0}, "on_each_pair's_order": {"agree": 5, "disagree": 0, "too_close_to_tell": 5}, "mean_difference": -0.3, "mean_absolute_difference_as_percent_of_the_mean_size": 16.3, "mean_absolute_difference_in_changes_between_members_as_percent_of_their_mean_size": 31.8}, "PBEsol against r²SCAN+rVV10": {"on_each_member's_sign": {"agree": 4, "disagree": 0, "too_close_to_tell": 1}, "on_each_pair's_order": {"agree": 3, "disagree": 4, "too_close_to_tell": 3}, "mean_difference": -0.34, "mean_absolute_difference_as_percent_of_the_mean_size": 29.1, "mean_absolute_difference_in_changes_between_members_as_percent_of_their_mean_size": 470.0}, "HSE06 against r²SCAN+rVV10": {"on_each_member's_sign": {"agree": 5, "disagree": 0}, "on_each_pair's_order": {"agree": 5, "disagree": 0, "too_close_to_tell": 5}, "mean_difference": -0.12, "mean_absolute_difference_as_percent_of_the_mean_size": 6.5, "mean_absolute_difference_in_changes_between_members_as_percent_of_their_mean_size": 27.3}}}, {"quantity": "the wurtzite phase's C33, in GPa", "methods_and_checks": ["DFT, for one domain at 0 K, from structures that the learned potential PET-MAD proposed. Each functional has its own relaxations. Against measurements, the stiffness of stress-free cells in r²SCAN+rVV10 had errors of −2 to +5% (5 values) in GaN."], "members": [{"member": "n = 0 (Ga48N48)", "r²SCAN+rVV10": 404.0, "r²SCAN": 399.0, "PBEsol": 382.0, "LDA": 409.0, "HSE06": 401.0}, {"member": "n = 2 (Ga44Sr2Ge2N48)", "r²SCAN+rVV10": 367.0, "r²SCAN": 362.0, "PBEsol": 346.0, "LDA": 370.0, "HSE06": 366.0}, {"member": "n = 4 (Ga40Sr4Ge4N48)", "note": "Its own record lists a doubt. The wurtzite phase's atoms moved further after its cell was relaxed, which leaves a stress of 0.3 GPa in LDA.", "r²SCAN+rVV10": 325.0, "r²SCAN": 321.0, "PBEsol": 303.0, "LDA": 325.0, "HSE06": 326.0}, {"member": "n = 6 (Ga36Sr6Ge6N48)", "note": "Its own record lists a doubt. In PBEsol the wurtzite phase's gap is under 0.6 eV, where a functional's error in the gap can weigh heavily on the responses.", "r²SCAN+rVV10": 298.0, "r²SCAN": 293.0, "PBEsol": 281.0, "LDA": 301.0, "HSE06": 299.0}, {"member": "n = 8 (Ga32Sr8Ge8N48)", "note": "Its own record lists a doubt. The wurtzite phase's ions don't respond linearly to fields of ±1 MV/cm in r²SCAN+rVV10, so its linear values may hold only for much smaller ones. The wurtzite phase's ions don't respond linearly to strains of ±0.5% in r²SCAN+rVV10, so its linear values may hold only for much smaller ones.", "r²SCAN+rVV10": 214.0, "PBEsol": 225.0, "LDA": 262.0}, {"member": "n = 12 (Ga24Sr12Ge12N48)", "note": "Its own record lists a doubt. In r²SCAN+rVV10, r²SCAN and LDA the wurtzite phase's gap is under 0.6 eV, where a functional's error in the gap can weigh heavily on the responses.", "r²SCAN+rVV10": 227.0, "r²SCAN": 225.0, "LDA": 228.0, "HSE06": 231.0}], "agreement": {"margin": 1.5, "all methods": {"on_each_member's_sign": {"agree": 6, "disagree": 0}, "on_each_pair's_order": {"agree": 14, "disagree": 1}}, "LDA against r²SCAN+rVV10": {"on_each_member's_sign": {"agree": 6, "disagree": 0}, "on_each_pair's_order": {"agree": 14, "disagree": 1}, "mean_difference": 10.0, "mean_absolute_difference_as_percent_of_the_mean_size": 3.3, "mean_absolute_difference_in_changes_between_members_as_percent_of_their_mean_size": 18.0}, "r²SCAN against r²SCAN+rVV10": {"on_each_member's_sign": {"agree": 5, "disagree": 0}, "on_each_pair's_order": {"agree": 10, "disagree": 0}, "mean_difference": -4.2, "mean_absolute_difference_as_percent_of_the_mean_size": 1.3, "mean_absolute_difference_in_changes_between_members_as_percent_of_their_mean_size": 1.7}, "PBEsol against r²SCAN+rVV10": {"on_each_member's_sign": {"agree": 5, "disagree": 0}, "on_each_pair's_order": {"agree": 10, "disagree": 0}, "mean_difference": -14.2, "mean_absolute_difference_as_percent_of_the_mean_size": 5.8, "mean_absolute_difference_in_changes_between_members_as_percent_of_their_mean_size": 15.8}, "HSE06 against r²SCAN+rVV10": {"on_each_member's_sign": {"agree": 5, "disagree": 0}, "on_each_pair's_order": {"agree": 10, "disagree": 0}, "mean_difference": 0.4, "mean_absolute_difference_as_percent_of_the_mean_size": 0.6, "mean_absolute_difference_in_changes_between_members_as_percent_of_their_mean_size": 3.8}}}]}